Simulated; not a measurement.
{"formula": "Li3Cu4NiO8", "space_group": "C2/m", "property": "Bader charges", "method": {"name": "r²SCAN+U (U = 2.4 eV on Ni), with Bader's analysis of the density", "program": "our DFT code", "known_error": "In our tests on over 100 crystals, our DFT code's and VASP's mean charges of an element differed by 0.01 e in the median, and by about 0.3 e at most, in perchlorates, where our DFT code's match a calculation with all the electrons."}, "notes": ["Sites are numbered by element in the order of the structure's list, and are given only where an element's atoms differ by 0.05 e or more.", "A Bader charge is not an oxidation state: in a salt it's usually smaller, and in an alloy it also counts how the atoms share the space.", "Our own script averages the atoms' charges, and gives any maximum of the density on a bond between two like atoms of a non-metal or metalloid to those atoms.", "Electrons between the atoms, as in an electride, count as an atom's unless the density has a maximum there.", "The remaining notes are on the crystal's structure and ground state.", "r²SCAN binds monovalent Cu in oxides too weakly against divalent Cu and the metal, by about 0.1 eV for each Cu atom in our test against measurement. So it makes Cu₂O unstable against CuO and Cu, though the real one is stable.", "r²SCAN+U can choose the wrong magnetic order, or give one to a crystal that really has none."], "caution": "The crystal's structure or ground state is in some doubt; see the notes after the results.", "structure": {"cell": {"a": 10.765, "b": 5.558, "c": 5.523, "beta": 118.83}, "sites": [["Li", "2a", 0, 0, 0], ["Li", "4f", 0.25, 0.25, 0.5], ["Cu", "2b", 0, 0.5, 0], ["Cu", "2c", 0, 0, 0.5], ["Cu", "4e", 0.25, 0.25, 0], ["Ni", "2d", 0, 0.5, 0.5], ["O", "4i", 0.2064, 0, 0.7387], ["O", "4i", 0.2705, 0, 0.2413], ["O", "8j", 0.0259, 0.2698, 0.2754]], "relaxed_in": "r²SCAN+U (U = 2.4 eV on Ni)", "starting_structure": "a calculated one from the Materials Project"}, "values": {"mean_charges_e": {"Li": 0.91, "Cu": 1.23, "Ni": 1.44, "O": -1.13}, "charges_of_unlike_sites_e": {"Cu1": 1.15, "Cu2": 1.32, "Cu3": 1.22, "O1": -1.09, "O2": -1.13, "O3": -1.16}, "mean_basin_volumes_Å3": {"Li": 3.0, "Cu": 8.7, "Ni": 7.5, "O": 11.7}}, "ground_state": {"method": "r²SCAN+U", "program": "our DFT code", "energy_above_hull_meV_per_atom": 55, "magnetic_order": "antiferromagnetic", "kind_of_order_is_decided_in_this_method": false}, "notes_on_the_results": {"notes": ["The remaining notes are on the crystal's structure and ground state.", "The magnetic order is undecided, since the lowest states are too close to rank with confidence.", "In its magnetic order, a distortion shifts atoms by up to 0.01 Å, which is averaged out in the structure that is given.", "The crystal comes out as a metal with its U, which suits insulators: a U favours moments, and an order of charges or orbitals that would open a gap can be missed."]}, "run_times": {"this_property": ["Our DFT code, r²SCAN+U single point with Bader charges (32 atoms, 360 k-points, spin-polarised): 13 min on 16 vCPUs (Intel Xeon)."]}}